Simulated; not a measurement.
{"material": "amorphous Tm₂O₃ on monolayer MoSe₂", "family": "amorphous insulators on monolayer channels", "design": {"channel": "MoSe2", "host": "Tm", "guest": null, "share": 0.4, "nitrogen": 0}, "what": "one periodic stack of amorphous Tm₂O₃ and monolayer MoSe₂, with two interfaces", "formula": "Mo12Tm46H8O73Se24", "method": "A stack is periodic, with one perfect trigonal prismatic sheet of 12 formula units between the two faces of a film of the insulator. The film was melted and quenched alone by the learned potential PET-MAD, with every mass set to 25 u, and four hydrogens on each face, which extra anions balance (two H₂O in an oxide). Restraints kept it within 21 Å, the anions apart, and each hydrogen on an anion near its face. That potential, with D3's dispersion, laid the sheet on the film and set the stack's height. Then r²SCAN+rVV10 relaxed its atoms for up to about eight steps at Γ, and r²SCAN at one other k-point lined up the sheet and the film's middle by the potentials at their atoms. The insulator's edges are medians over 6 cells of the glass alone, which PET-MAD quenched and r²SCAN relaxed. They are from PBE0 with 1/ε∞ of exact exchange, in one snapshot of PET-MAD's zero-point and 300 K vibrations. The sheet is cut from the 2H crystal, as r²SCAN+rVV10 relaxes that. Its edges are the free sheet's in HSE06, each moved as spin–orbit coupling moves r²SCAN's. The code is our DFT code, but for the crystal, the spin–orbit shifts and the glass's ε∞, which are VASP's.", "check_against_measurements": {"summary": "This method failed its check, against 20 barriers for holes by photoemission on MoS₂ and WS₂ of one or more layers. A change of insulator was 1.31 eV off (root mean square), where 0.5 was allowed and predicting no change gives 1.28. The values were 1.0 eV off, and the worst, one each of TiO₂ and ZnO, 2.5 eV. Three changes of channel on silica were 0.95 eV off, against 0.57. Six conduction edges by internal photoemission were from 0.4 eV too low to 1.4 eV too high. These figures are from before hydrogen was tethered to the anions in the melt. The channel's gap, which the barrier for electrons subtracts, is unchecked, as are the density, the permittivity and the bonds.", "properties": {}}, "known_limit": "Where our DFT code holds a lanthanide's 4f shell in the core, it uses pslibrary's PAW files with an added f projector. That projector was set by agreement with VASP, so a repeat in VASP isn't wholly independent.", "caveats": ["The barriers rest on the dipoles of the film's faces, which the potential and the assumed amount of hydrogen set, and the standard errors leave that out. The potential feels no long-range field, and nothing keeps a film unpolarised. So a stack's barriers are for the film's middle, between faces whose own can differ by 2 eV. An insulator that is grown on a sheet may meet it quite differently, and its screening of the sheet's gap isn't included.", "A stack has a gap if r²SCAN gives it over 0.3 eV at its one k-point. The others are averaged in, and the mean is unsound if they are the majority.", "The learned potential treated Tm as Lu. DFT has Tm with its 4f shell in the core, so the edges leave out any 4f levels.", "By our own rule, a cell is partly crystallised if its cations' strongest Bragg peak is over half a perfect crystal's. Glassy ones have 0.15 to 0.4 of it, and some lie between.", "The hybrid's gaps of these glasses can miss those of real films by about 2 eV either way. Silica's is 9.9 eV against a measured 8.9 (Afanas'ev and Stesmans, 2000).", "The quick quench leaves defects in some films, such as molecules of water, or silicon with under four anions."], "this_stack": {"electron_barrier_ev": 3.011, "hole_barrier_ev": 0.846, "r2scan_gap_at_one_k_point_ev": 1.507}, "mean_of_all_stacks": {"electron_barrier_ev": 2.892, "hole_barrier_ev": 0.966, "percent_with_a_gap": 100.0}, "partly_crystallised": false, "strongest_bragg_peak_of_the_cations": 0.418, "closest_pair_across_without_hydrogen": {"atoms": "Se–O", "angstrom": 2.74}, "hydrogens_on_no_anion": 0, "oxygens_with_two_or_more_hydrogens": 0, "quench_ps": 15.3, "structure_from_learned_potential": {"lattice_angstrom": [[11.46, 0.0, 0.0], [-5.73, 9.924, 0.0], [0.0, 0.0, 24.284]], "sites_fractional": [["Mo", 0.1718, 0.684, 0.0516], ["Se", 0.8373, 0.3494, 0.9838], ["Se", 0.8381, 0.3476, 0.118], ["Mo", 0.3368, 0.0142, 0.0503], ["Se", 0.0053, 0.6828, 0.9835], ["Se", 0.0042, 0.6835, 0.1194], ["Mo", 0.1716, 0.1823, 0.0495], ["Se", 0.8386, 0.8484, 0.981], ["Se", 0.8389, 0.8519, 0.1156], ["Mo", 0.3407, 0.5161, 0.0511], ["Se", 0.0063, 0.1822, 0.9807], ["Se", 0.0043, 0.1816, 0.1177], ["Mo", 0.5053, 0.8498, 0.0503], ["Se", 0.1761, 0.5201, 0.9843], ["Se", 0.1713, 0.5144, 0.1187], ["Mo", 0.5056, 0.3497, 0.0503], ["Se", 0.172, 0.0156, 0.9811], ["Se", 0.1713, 0.0166, 0.1182], ["Mo", 0.6729, 0.6818, 0.0499], ["Se", 0.3398, 0.351, 0.982], ["Se", 0.338, 0.3477, 0.1185], ["Mo", 0.8378, 0.0172, 0.0484], ["Se", 0.5072, 0.6826, 0.9834], ["Se", 0.5073, 0.6836, 0.1187], ["Mo", 0.6695, 0.1798, 0.05], ["Se", 0.337, 0.8474, 0.9823], ["Se", 0.3391, 0.8497, 0.1191], ["Mo", 0.8383, 0.5171, 0.0511], ["Se", 0.5021, 0.1808, 0.983], ["Se", 0.5044, 0.1817, 0.1181], ["Mo", 0.0061, 0.8501, 0.0498], ["Se", 0.6729, 0.5151, 0.9817], ["Se", 0.6717, 0.5162, 0.1191], ["Mo", 0.006, 0.3481, 0.0499], ["Se", 0.6693, 0.015, 0.9805], ["Se", 0.6726, 0.0159, 0.118], ["Tm", 0.8599, 0.7076, 0.295], ["Tm", 0.5723, 0.7638, 0.7704], ["O", 0.9455, 0.5261, 0.6922], ["O", 0.7489, 0.716, 0.3576], ["O", 0.6401, 0.2398, 0.6112], ["O", 0.4098, 0.7202, 0.7139], ["Tm", 0.8483, 0.4285, 0.863], ["Tm", 0.5973, 0.302, 0.3287], ["O", 0.8912, 0.159, 0.6323], ["O", 0.1116, 0.1571, 0.7587], ["Tm", 0.1783, 0.0669, 0.3291], ["O", 0.9544, 0.8196, 0.446], ["O", 0.8444, 0.0681, 0.7969], ["Tm", 0.5485, 0.3084, 0.8018], ["O", 0.3209, 0.5043, 0.4015], ["O", 0.5462, 0.1369, 0.2662], ["Tm", 0.0975, 0.2054, 0.6684], ["O", 0.44, 0.1087, 0.7697], ["O", 0.0356, 0.3348, 0.7105], ["Tm", 0.7785, 0.1233, 0.4401], ["O", 0.6169, 0.6758, 0.8463], ["Tm", 0.1527, 0.9282, 0.6559], ["O", 0.1176, 0.6393, 0.3144], ["O", 0.6288, 0.9303, 0.5904], ["Tm", 0.9564, 0.1774, 0.3165], ["O", 0.7764, 0.0167, 0.3612], ["Tm", 0.2185, 0.5365, 0.713], ["Tm", 0.9557, 0.7736, 0.5313], ["O", 0.5307, 0.9161, 0.7931], ["O", 0.1206, 0.9857, 0.5375], ["O", 0.4952, 0.8121, 0.3397], ["O", 0.585, 0.1444, 0.3879], ["O", 0.1118, 0.4365, 0.5014], ["O", 0.7088, 0.5616, 0.6448], ["Tm", 0.6577, 0.4196, 0.5762], ["Tm", 0.1811, 0.5919, 0.8505], ["O", 0.9212, 0.3319, 0.4187], ["Tm", 0.0166, 0.2735, 0.7952], ["Tm", 0.607, 0.7715, 0.5322], ["O", 0.228, 0.7901, 0.6582], ["Tm", 0.1177, 0.3353, 0.4228], ["Tm", 0.6488, 0.8119, 0.3923], ["Tm", 0.2611, 0.6734, 0.4989], ["O", 0.4883, 0.9714, 0.6682], ["O", 0.385, 0.2063, 0.3363], ["O", 0.2195, 0.4609, 0.7981], ["O", 0.152, 0.2537, 0.5814], ["Tm", 0.6129, 0.0371, 0.3238], ["O", 0.2493, 0.726, 0.4176], ["O", 0.9287, 0.4131, 0.5849], ["Tm", 0.0753, 0.0407, 0.4582], ["O", 0.2183, 0.0026, 0.4104], ["O", 0.8618, 0.3275, 0.7961], ["O", 0.9632, 0.1438, 0.4762], ["O", 0.9959, 0.9819, 0.6739], ["O", 0.3169, 0.1256, 0.641], ["O", 0.2827, 0.2542, 0.4692], ["O", 0.2215, 0.5759, 0.6179], ["O", 0.765, 0.2117, 0.5139], ["O", 0.3895, 0.6625, 0.8639], ["O", 0.641, 0.2275, 0.8633], ["Tm", 0.8188, 0.7852, 0.6459], ["Tm", 0.6891, 0.1162, 0.7979], ["O", 0.9826, 0.758, 0.6185], ["Tm", 0.4974, 0.4918, 0.6725], ["O", 0.1912, 0.9255, 0.742], ["O", 0.1925, 0.6898, 0.7761], ["O", 0.8824, 0.7419, 0.7404], ["O", 0.015, 0.6232, 0.8595], ["O", 0.4565, 0.1544, 0.5141], ["O", 0.5684, 0.3959, 0.4134], ["O", 0.794, 0.7991, 0.5614], ["Tm", 0.9675, 0.2479, 0.551], ["O", 0.397, 0.5939, 0.5124], ["Tm", 0.7549, 0.5926, 0.4236], ["O", 0.5739, 0.3619, 0.7159], ["O", 0.9345, 0.5724, 0.4119], ["Tm", 0.0592, 0.6206, 0.6158], ["Tm", 0.0982, 0.7816, 0.3997], ["Tm", 0.8659, 0.3225, 0.6665], ["O", 0.7367, 0.4889, 0.8124], ["Tm", 0.4068, 0.7802, 0.625], ["Tm", 0.0423, 0.7568, 0.7926], ["Tm", 0.2999, 0.1781, 0.5562], ["O", 0.0618, 0.8432, 0.3205], ["O", 0.0804, 0.1477, 0.3779], ["Tm", 0.2344, 0.0926, 0.7966], ["Tm", 0.9323, 0.4403, 0.3433], ["O", 0.0738, 0.6643, 0.5245], ["Tm", 0.5059, 0.1647, 0.6803], ["O", 0.7267, 0.8607, 0.7101], ["O", 0.833, 0.8256, 0.2389], ["O", 0.7863, 0.5364, 0.511], ["Tm", 0.3076, 0.4673, 0.5822], ["O", 0.6438, 0.9194, 0.4667], ["Tm", 0.781, 0.5337, 0.7253], ["Tm", 0.6999, 0.0089, 0.6668], ["O", 0.3743, 0.2909, 0.8349], ["Tm", 0.4395, 0.4709, 0.4551], ["Tm", 0.358, 0.8746, 0.7415], ["Tm", 0.4182, 0.1721, 0.4283], ["Tm", 0.9255, 0.4602, 0.4904], ["Tm", 0.9272, 0.9528, 0.7616], ["O", 0.5014, 0.5502, 0.7547], ["O", 0.8022, 0.2359, 0.308], ["Tm", 0.5685, 0.0653, 0.5477], ["O", 0.2858, 0.404, 0.6727], ["O", 0.0257, 0.3783, 0.8773], ["O", 0.5025, 0.6468, 0.6163], ["O", 0.0921, 0.3892, 0.3365], ["O", 0.3939, 0.8481, 0.5432], ["Tm", 0.4088, 0.491, 0.8303], ["Tm", 0.2954, 0.6406, 0.3521], ["O", 0.7006, 0.1711, 0.7138], ["O", 0.7782, 0.4933, 0.3118], ["O", 0.0466, 0.0893, 0.2657], ["O", 0.0513, 0.9315, 0.8267], ["O", 0.4603, 0.3922, 0.5774], ["O", 0.6238, 0.6621, 0.4566], ["H", 0.1188, 0.7173, 0.2983], ["H", 0.4604, 0.1042, 0.2486], ["H", 0.7695, 0.8145, 0.211], ["H", 0.984, 0.0058, 0.2467], ["H", 0.5867, 0.1861, 0.8958], ["H", 0.6844, 0.6497, 0.8408], ["H", 0.4615, 0.7256, 0.8869], ["H", 0.0406, 0.3501, 0.9127]]}, "structure_after_r2scan": {"lattice_angstrom": [[11.46, 0.0, 0.0], [-5.73, 9.924, 0.0], [0.0, 0.0, 24.284]], "sites_fractional": [["Mo", 0.1824, 0.7432, 0.0621], ["Se", 0.8497, 0.4098, 0.9937], ["Se", 0.8501, 0.4101, 0.1302], ["Mo", 0.3502, 0.0764, 0.0621], ["Se", 0.0169, 0.7449, 0.9933], ["Se", 0.0157, 0.7439, 0.1308], ["Mo", 0.1858, 0.2434, 0.0625], ["Se", 0.8508, 0.9103, 0.9924], ["Se", 0.8506, 0.9135, 0.1291], ["Mo", 0.3504, 0.577, 0.0619], ["Se", 0.0192, 0.242, 0.9952], ["Se", 0.0167, 0.2429, 0.1304], ["Mo", 0.5171, 0.9105, 0.0623], ["Se", 0.1834, 0.5774, 0.9937], ["Se", 0.1833, 0.5765, 0.1306], ["Mo", 0.5175, 0.4104, 0.0612], ["Se", 0.1843, 0.0768, 0.9934], ["Se", 0.1845, 0.0766, 0.131], ["Mo", 0.6853, 0.7443, 0.0616], ["Se", 0.3505, 0.4107, 0.9931], ["Se", 0.352, 0.411, 0.1304], ["Mo", 0.8492, 0.0769, 0.0609], ["Se", 0.5182, 0.7447, 0.9943], ["Se", 0.5182, 0.7437, 0.1304], ["Mo", 0.6826, 0.2427, 0.0619], ["Se", 0.3496, 0.9093, 0.9936], ["Se", 0.3498, 0.9096, 0.1307], ["Mo", 0.8503, 0.5776, 0.0617], ["Se", 0.5158, 0.2425, 0.9934], ["Se", 0.5171, 0.2441, 0.1304], ["Mo", 0.017, 0.9113, 0.062], ["Se", 0.6843, 0.5775, 0.9926], ["Se", 0.6836, 0.5767, 0.1299], ["Mo", 0.0174, 0.4104, 0.0619], ["Se", 0.6819, 0.076, 0.9929], ["Se", 0.684, 0.0772, 0.1306], ["Tm", 0.8563, 0.6864, 0.2892], ["Tm", 0.572, 0.7437, 0.7678], ["O", 0.9616, 0.51, 0.6877], ["O", 0.7446, 0.6989, 0.351], ["O", 0.638, 0.2152, 0.6063], ["O", 0.4023, 0.6894, 0.7167], ["Tm", 0.8427, 0.415, 0.8626], ["Tm", 0.597, 0.2856, 0.3234], ["O", 0.8939, 0.1456, 0.6276], ["O", 0.1108, 0.1423, 0.7582], ["Tm", 0.1745, 0.0487, 0.3215], ["O", 0.9513, 0.8013, 0.4392], ["O", 0.8324, 0.0511, 0.7881], ["Tm", 0.5524, 0.3183, 0.7946], ["O", 0.3199, 0.4911, 0.397], ["O", 0.5355, 0.1161, 0.2601], ["Tm", 0.099, 0.1925, 0.6657], ["O", 0.4556, 0.107, 0.7693], ["O", 0.0294, 0.3146, 0.7079], ["Tm", 0.7741, 0.1105, 0.4328], ["O", 0.5946, 0.6598, 0.8501], ["Tm", 0.147, 0.9023, 0.6613], ["O", 0.1151, 0.6253, 0.3063], ["O", 0.6296, 0.916, 0.5887], ["Tm", 0.9516, 0.1616, 0.3101], ["O", 0.7725, 0.0003, 0.3547], ["Tm", 0.1961, 0.5259, 0.7101], ["Tm", 0.9568, 0.76, 0.5256], ["O", 0.5278, 0.8931, 0.7946], ["O", 0.1173, 0.9709, 0.5283], ["O", 0.4932, 0.7925, 0.3329], ["O", 0.5832, 0.1254, 0.382], ["O", 0.1074, 0.4181, 0.4956], ["O", 0.7151, 0.5503, 0.6406], ["Tm", 0.6606, 0.402, 0.5731], ["Tm", 0.1737, 0.5726, 0.8533], ["O", 0.9207, 0.3168, 0.4102], ["Tm", 0.0075, 0.2556, 0.7919], ["Tm", 0.6031, 0.7549, 0.5286], ["O", 0.2238, 0.7611, 0.6633], ["Tm", 0.1159, 0.3203, 0.4163], ["Tm", 0.6455, 0.7956, 0.3878], ["Tm", 0.2603, 0.6512, 0.4928], ["O", 0.4886, 0.9479, 0.672], ["O", 0.3824, 0.1852, 0.3272], ["O", 0.2082, 0.4465, 0.7959], ["O", 0.1533, 0.2367, 0.5778], ["Tm", 0.6079, 0.0182, 0.3163], ["O", 0.2463, 0.7042, 0.4107], ["O", 0.9225, 0.3993, 0.5785], ["Tm", 0.0713, 0.0243, 0.4504], ["O", 0.2148, 0.9868, 0.402], ["O", 0.854, 0.3101, 0.7967], ["O", 0.9623, 0.1311, 0.4686], ["O", 0.9952, 0.9675, 0.6722], ["O", 0.3102, 0.093, 0.6378], ["O", 0.2838, 0.236, 0.4635], ["O", 0.2211, 0.5593, 0.613], ["O", 0.7671, 0.2008, 0.507], ["O", 0.3634, 0.6154, 0.883], ["O", 0.6347, 0.2286, 0.8626], ["Tm", 0.8176, 0.7717, 0.6397], ["Tm", 0.6728, 0.1037, 0.7939], ["O", 0.9863, 0.7456, 0.6139], ["Tm", 0.4986, 0.4791, 0.6714], ["O", 0.1958, 0.9118, 0.7475], ["O", 0.1849, 0.6747, 0.7804], ["O", 0.8965, 0.7326, 0.7368], ["O", 0.0131, 0.6122, 0.8685], ["O", 0.4512, 0.1299, 0.5084], ["O", 0.5665, 0.3769, 0.4059], ["O", 0.7937, 0.7848, 0.5556], ["Tm", 0.9693, 0.2308, 0.545], ["O", 0.3975, 0.5724, 0.5088], ["Tm", 0.7535, 0.5777, 0.4189], ["O", 0.5839, 0.3496, 0.7081], ["O", 0.9307, 0.5559, 0.4041], ["Tm", 0.061, 0.6049, 0.6082], ["Tm", 0.0977, 0.7642, 0.394], ["Tm", 0.862, 0.304, 0.6592], ["O", 0.7525, 0.4887, 0.8071], ["Tm", 0.4079, 0.762, 0.6245], ["Tm", 0.037, 0.7432, 0.7988], ["Tm", 0.2967, 0.1545, 0.553], ["O", 0.0605, 0.8259, 0.3134], ["O", 0.0794, 0.1345, 0.3696], ["Tm", 0.2346, 0.0811, 0.7982], ["Tm", 0.9321, 0.427, 0.3356], ["O", 0.0731, 0.6481, 0.5171], ["Tm", 0.5054, 0.1453, 0.6767], ["O", 0.7236, 0.8368, 0.7069], ["O", 0.8036, 0.7757, 0.2263], ["O", 0.7835, 0.5201, 0.5054], ["Tm", 0.3097, 0.4491, 0.5802], ["O", 0.6383, 0.9071, 0.463], ["Tm", 0.7967, 0.5251, 0.7185], ["Tm", 0.7031, 0.9935, 0.6656], ["O", 0.3735, 0.2783, 0.8368], ["Tm", 0.4377, 0.4538, 0.45], ["Tm", 0.3554, 0.8538, 0.7434], ["Tm", 0.4147, 0.1541, 0.4232], ["Tm", 0.9212, 0.4417, 0.4839], ["Tm", 0.9264, 0.9395, 0.7581], ["O", 0.512, 0.5191, 0.7587], ["O", 0.7965, 0.2197, 0.3011], ["Tm", 0.5713, 0.0455, 0.5404], ["O", 0.286, 0.3921, 0.6712], ["O", 0.0169, 0.3619, 0.8787], ["O", 0.5057, 0.6331, 0.6139], ["O", 0.0933, 0.3766, 0.3287], ["O", 0.395, 0.8215, 0.5407], ["Tm", 0.391, 0.4688, 0.8289], ["Tm", 0.2905, 0.6194, 0.3438], ["O", 0.7013, 0.1585, 0.7098], ["O", 0.7762, 0.4754, 0.3041], ["O", 0.0286, 0.0601, 0.2581], ["O", 0.0475, 0.9224, 0.828], ["O", 0.4603, 0.3699, 0.5783], ["O", 0.6228, 0.6478, 0.4518], ["H", 0.1138, 0.7052, 0.2932], ["H", 0.4415, 0.0894, 0.2572], ["H", 0.7204, 0.7772, 0.2267], ["H", 0.9662, 0.9762, 0.2399], ["H", 0.5652, 0.1842, 0.8899], ["H", 0.6654, 0.6377, 0.8459], ["H", 0.4551, 0.6811, 0.8923], ["H", 0.0292, 0.3288, 0.9135]]}, "definitions": "The barrier for holes is the channel's valence edge less the insulator's, and that for electrons is the insulator's conduction edge less the channel's. By our own rule, the glass's valence edge passes over one filled level for every 20 anions, which in oxides usually puts it 0.2 to 0.7 eV under the highest, and with nitrogen can put it further. Its conduction edge passes over up to as many empty levels that are spread over fewer than ten atoms.", "run_times": ["r²SCAN and HSE06 on the channel in our DFT code, 2 runs (3 to 12 atoms): 10 to 58 s each on 16 vCPUs (AMD EPYC).", "melt, quench and vibrations of the glass with PET-MAD, 6 runs (100 atoms): 1,040 to 2,305 s each on 4 vCPUs (AMD EPYC, Intel Xeon).", "r²SCAN relaxation of the glass in our DFT code, 6 runs (100 atoms): 101 to 878 s each on 16 vCPUs (AMD EPYC, Intel Xeon).", "levels of the glass in our DFT code, once with HSE06 and twice with dielectric-dependent PBE0, 6 runs (100 atoms): 205 to 472 s each on 16 vCPUs (AMD EPYC, Intel Xeon).", "melt and quench of the film with PET-MAD, 16 runs (127 atoms): 1,389 to 2,762 s each on 4 vCPUs (AMD EPYC).", "relaxation of the sheet on the film with PET-MAD and D3, 16 runs (163 atoms): 242 to 741 s each on 4 vCPUs (AMD EPYC, Intel Xeon).", "r²SCAN+rVV10 relaxation of the stack in our DFT code, 16 runs (163 atoms): 78 to 341 s each on 16 vCPUs (AMD EPYC, Intel Xeon)."]}